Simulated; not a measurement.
{"formula": "Hf3Cu4Si2", "space_group": "P-62m", "property": "phonon spectrum", "method": {"name": "harmonic phonons by finite displacements in r²SCAN", "program": "The DFT code for the forces and phonopy 4.13 for the interpolation, with our own scripts for the force constants and sums", "known_error": "In our tests on crystals that r²SCAN makes metals without moments, the entropy at 298 K was typically 2% from the measured one and at worst 13% too low (13 crystals), the highest optical frequency at Γ, without any longitudinal shift, typically 4% and at worst 14% (14), and the zone's boundary wasn't tested."}, "notes": ["The force constants are from frozen waves at 6 distinct wavevectors, on a superlattice that is at least 12 Å across.", "The electrons are smeared by 0.15 eV, which weakens any anomaly that comes from the Fermi surface.", "The sums over the modes are given whether or not the crystal survives to each temperature, and leave out anharmonicity, thermal expansion and the electrons' part.", "The k-points can move a metal's low modes far: in our tests a denser mesh raised one by half in one metal, and made a large imaginary one real in another.", "An instability that the Fermi surface causes between the calculated wavevectors could be missed, as could a weak one to a uniform strain.", "The Debye temperature is that of a Debye spectrum with the same mean frequency, and can lie far from the usual one, which rests on the sound waves.", "The dispersion's lines are in the reciprocal axes of the conventional cell, and run from Γ up to the wave that doubles the primitive cell. A point with * is interpolated, which is least sure for the lowest branches, and can make a real mode imaginary.", "The values leave out spin–orbit coupling."], "structure": {"cell": {"a": 6.264, "c": 3.958}, "sites": [["Hf", "3f", 0.4129, 0, 0], ["Cu", "1a", 0, 0, 0], ["Cu", "3g", 0.7533, 0, 0.5], ["Si", "2d", "1/3", "2/3", 0.5]], "relaxed_in": "r²SCAN", "starting_structure": "a calculated one from the Materials Project"}, "values": {"has_imaginary_modes": false, "highest_frequency_cm-1": 389, "optical_frequencies_at_gamma_cm-1": [111, 114, 117, 117, 130, 130, 150, 150, 152, 152, 159, 165, 165, 169, 204, 217, 217, 239, 337, 337, 353, 353, 355, 377], "frequencies_at_zone_boundary_cm-1": {"M": [58, 79, 88, 91, 99, 117, 117, 128, 129, 149, 151, 151, 152, 154, 157, 165, 175, 194, 220, 222, 239, 338, 344, 349, 352, 361, 368], "L": [74, 90, 91, 99, 114, 116, 124, 130, 131, 146, 152, 154, 154, 159, 162, 174, 177, 185, 224, 225, 243, 336, 342, 354, 361, 384, 389], "A": [94, 94, 102, 102, 106, 133, 135, 137, 137, 144, 144, 150, 150, 160, 165, 167, 167, 170, 226, 226, 247, 339, 339, 359, 359, 381, 387]}, "dispersion_cm-1": {"(ζ, 0, 0)": {"ζ = 0": [0, 0, 0, 111, 114, 117, 117, 130, 130, 149, 149, 152, 152, 159, 165, 165, 169, 204, 217, 217, 239, 337, 337, 353, 353, 355, 377], "ζ = 1/4*": [40, 51, 68, 95, 107, 110, 124, 129, 130, 150, 151, 152, 153, 156, 159, 164, 174, 199, 218, 219, 239, 338, 341, 351, 352, 357, 373], "ζ = 1/2": [58, 79, 88, 91, 99, 117, 117, 128, 129, 149, 151, 151, 152, 154, 157, 165, 175, 194, 220, 222, 239, 338, 344, 349, 352, 361, 368]}, "(ζ, ζ, 0)": {"ζ = 0": [0, 0, 0, 111, 114, 117, 117, 130, 130, 149, 149, 152, 152, 159, 165, 165, 169, 204, 217, 217, 239, 337, 337, 353, 353, 355, 377], "ζ = 1/3*": [70, 70, 92, 99, 103, 103, 128, 133, 136, 136, 151, 151, 151, 151, 153, 173, 173, 191, 221, 221, 239, 337, 346, 346, 354, 364, 364], "ζ = 1/2": [58, 79, 88, 91, 99, 117, 117, 128, 129, 149, 151, 151, 152, 154, 157, 165, 175, 194, 220, 222, 239, 338, 344, 349, 352, 361, 368]}, "(0, 0, ζ)": {"ζ = 0": [0, 0, 0, 111, 114, 117, 117, 130, 130, 149, 149, 152, 152, 159, 165, 165, 169, 204, 217, 217, 239, 337, 337, 353, 353, 355, 377], "ζ = 1/4": [68, 68, 94, 112, 115, 115, 122, 122, 131, 148, 148, 148, 150, 150, 165, 168, 168, 189, 221, 221, 244, 339, 339, 354, 354, 372, 374], "ζ = 1/2": [94, 94, 102, 102, 106, 133, 135, 137, 137, 144, 144, 150, 150, 160, 165, 167, 167, 170, 226, 226, 247, 339, 339, 359, 359, 381, 387]}}, "density_of_states": {"bin_width_cm-1": 20, "percent_of_modes": [0, 0, 1, 5, 7, 10, 10, 21, 9, 4, 1, 7, 3, 0, 0, 0, 4, 10, 5, 2]}, "mean_frequency_cm-1": 193, "mean_frequency_by_element_cm-1": {"Hf": 122, "Cu": 173, "Si": 340}, "debye_temperature_of_the_mean_frequency_K": 370, "widest_gap_cm-1": 87, "branch_groups": [{"branches": 18, "range_cm-1": [0, 204], "kinetic_energy_percent": {"Cu": 50, "Hf": 48}}, {"branches": 2, "range_cm-1": [217, 226], "kinetic_energy_percent": {"Cu": 88, "Hf": 12}}, {"branches": 1, "range_cm-1": [239, 247], "kinetic_energy_percent": {"Cu": 98}}, {"branches": 6, "range_cm-1": [334, 389], "kinetic_energy_percent": {"Si": 93}}], "zero_point_energy_meV_per_atom": 35.9, "vibrational_free_energy_meV_per_atom": {"50 K": 36, "100 K": 32, "200 K": 16, "298 K": -12, "600 K": -137, "1000 K": -362}, "vibrational_entropy_J_per_K_mol_atoms": {"50 K": 2.6, "100 K": 9.7, "200 K": 22.1, "298 K": 30.9, "600 K": 47.5, "1000 K": 60.1}, "isochoric_heat_capacity_J_per_K_mol_atoms": {"50 K": 6.2, "100 K": 14.4, "200 K": 20.9, "298 K": 22.9, "600 K": 24.4, "1000 K": 24.7}, "isochoric_specific_heat_at_298_K_J_per_g_K": 0.244, "mean_on_site_force_constant_N_per_m": {"Hf": 179, "Cu": 121, "Si": 197}, "rms_displacement_along_one_axis_at_298_K_Å": {"Hf": 0.064, "Cu": 0.075, "Si": 0.065}, "rms_displacement_along_one_axis_at_0_K_Å": {"Hf": 0.03, "Cu": 0.041, "Si": 0.044}, "rms_displacement_by_axis_at_298_K_Å": {"Hf": {"c": 0.064, "perpendicular to c": 0.064}, "Cu": {"c": 0.077, "perpendicular to c": 0.073}, "Si": {"c": 0.061, "perpendicular to c": 0.067}}}, "ground_state": {"method": "r²SCAN", "program": "dft", "energy_above_hull_meV_per_atom": 0, "magnetic_order": "none"}, "notes_on_the_results": {"notes": ["The zone's boundary is listed only where a wave doubles the cell. The softest mode there has 81% of its kinetic energy on Hf and 15% on Cu, and moves the atoms mostly perpendicular to c. Hf moves furthest."]}, "run_times": {"this_property": ["r²SCAN single point (9 atoms, 1,024 k-points): 41 s on 4 vCPUs (AMD EPYC).", "r²SCAN single point, 39 runs: from 44 s (9 atoms, 1,024 k-points) to 5.5 min (36 atoms, 256 k-points) on 16 vCPUs (AMD EPYC), summing to 93 min.", "phonopy, phonon spectrum and thermal properties from given force constants (9 atoms): 1 s on 4 vCPUs (AMD EPYC).", "phonopy, phonon density of states from given force constants (9 atoms): 2 s on 4 vCPUs (AMD EPYC).", "phonopy, phonon dispersion from given force constants (9 atoms): 2 s on 4 vCPUs (AMD EPYC).", "Together these used 25 vCPU-hours."]}}